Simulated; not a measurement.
{"formula": "Ba2In4GaSn3", "space_group": "P-4m2", "property": "Bader charges", "method": {"name": "r²SCAN, with Bader's analysis of the density", "program": "our DFT code", "known_error": "In our tests on over 100 crystals, our DFT code's and VASP's mean charges of an element differed by 0.01 e in the median, and by about 0.3 e at most, in perchlorates, where our DFT code's match a calculation with all the electrons."}, "notes": ["Sites are numbered by element in the order of the structure's list, and are given only where an element's atoms differ by 0.05 e or more.", "A Bader charge is not an oxidation state: in a salt it's usually smaller, and in an alloy it also counts how the atoms share the space.", "Our own script averages the atoms' charges, and gives any maximum of the density on a bond between two like atoms of a non-metal or metalloid to those atoms.", "Electrons between the atoms, as in an electride, count as an atom's unless the density has a maximum there.", "The values leave out spin–orbit coupling.", "The remaining notes are on the crystal's structure and ground state.", "r²SCAN puts grey tin, the reference for Sn, about 0.1 eV per atom too far below white tin, the metal (against the real difference in Mehl et al., arXiv:2010.07168). So a metal's formation energy can be about 0.1 eV too high for each Sn atom, as our fit to measured intermetallics also finds, with a wide scatter. That changes its energy above the hull only where elemental Sn is a competing phase."], "values": {"mean_charges_e": {"Ba": 1.31, "In": -0.11, "Ga": -0.45, "Sn": -0.58}, "charges_of_unlike_sites_e": {"In1": -0.08, "In2": -0.08, "In3": -0.14, "Sn1": -0.54, "Sn2": -0.6}, "mean_basin_volumes_Å3": {"Ba": 30.5, "In": 28.7, "Ga": 27.5, "Sn": 34.1}}, "structure": {"cell": {"a": 5.24, "c": 11.133}, "sites": [["Ba", "2g", 0, 0.5, 0.2616], ["In", "1a", 0, 0, 0], ["In", "1b", 0.5, 0.5, 0], ["In", "2g", 0, 0.5, 0.6151], ["Ga", "1c", 0.5, 0.5, 0.5], ["Sn", "1d", 0, 0, 0.5], ["Sn", "2g", 0, 0.5, 0.8721]], "relaxed_in": "r²SCAN", "starting_structure": "a calculated one from the Alexandria database"}, "ground_state": {"method": "r²SCAN", "program": "our DFT code", "energy_above_hull_meV_per_atom": 36, "magnetic_order": "none"}, "run_times": {"this_property": ["Our DFT code, r²SCAN single point with Bader charges (10 atoms, 294 k-points): 47 s on 4 vCPUs (AMD EPYC)."]}}